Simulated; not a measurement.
{"formula": "La2Ni2Al3", "space_group": "C2/m", "property": "electric field gradients and quadrupole couplings", "method": {"name": "r²SCAN", "program": "our DFT code", "known_error": "In our tests on 74 crystals, 83 quadrupole couplings of various elements lay typically 10% from the measured ones, and within 25% four times in five, though small ones can be far off."}, "notes": ["The gradients are for atoms at rest. Vzz is the tensor's principal value of largest size. A coupling is the size of eQVzz/h, for the isotope's tabulated quadrupole moment Q (Stone, IAEA, INDC(NDS)-0833, 2021). A site's number counts its element's sites in the structure's order.", "The gradient at Ni is less sure than the known error says. In our repeats of gradients over 0.3 × 10²¹ V/m² that passed our other checks, our DFT code's and VASP's sizes differed by over a quarter at 17 of 48 sites of Ni and 12 of 44 of Ir, against 4% of all others."], "caution": "Some of these results are doubtful; see the notes after them.", "values": {"sites": {"La": {"Vzz_1e21_V_per_m2": -21.6, "asymmetry": 0.94, "isotope": "139La", "quadrupole_coupling_size_MHz": 107, "highest_NQR_line_MHz": 20.9}, "Ni": {"Vzz_1e21_V_per_m2": 2.31, "asymmetry": 0.2, "isotope": "61Ni", "quadrupole_coupling_size_MHz": 9.05, "highest_NQR_line_MHz": 4.56}, "Al1": {"Vzz_1e21_V_per_m2": -2.24, "asymmetry": 0.84, "Vzz_axis": "along b", "isotope": "27Al", "quadrupole_coupling_size_MHz": 7.94, "highest_NQR_line_MHz": 2.16}, "Al2": {"Vzz_1e21_V_per_m2": 2.05, "asymmetry": 0.43, "Vzz_axis": "at 73° to its shortest bond (to Ni)", "isotope": "27Al", "quadrupole_coupling_size_MHz": 7.26, "highest_NQR_line_MHz": 2.11}}}, "structure": {"cell": {"a": 11.015, "b": 4.095, "c": 7.171, "beta": 121.07}, "sites": [["La", "4i", 0.3655, 0, 0.2253], ["Ni", "4i", 0.3704, 0, 0.7935], ["Al", "2a", 0, 0, 0], ["Al", "4i", 0.1561, 0, 0.4333]], "relaxed_in": "r²SCAN", "starting_structure": "a calculated one from the Alexandria database"}, "ground_state": {"method": "r²SCAN", "program": "our DFT code", "energy_above_hull_meV_per_atom": 41, "magnetic_order": "none"}, "notes_on_the_results": {"notes": ["By Löwdin's projections, Al1's p orbital along the axis of Vzz holds 0.93 electrons, and the two across it 0.78 each on average; Al2's p orbital along the axis of Vzz holds 0.73 electrons, and the two across it 0.80 each on average. These counts move charge from anions to cations, so they compare only between sites with like neighbours, and to about 0.03 electron. In our tests an imbalance of under 0.2 electron followed the gradient poorly.", "At La and Ni, a coarser mesh of k-points may change the gradient by up to a quarter, or by 0.04 × 10²¹ V/m² where it is small.", "Where the asymmetry is near 1, Vzz's sign and axis say little."]}, "run_times": {"this_property": ["Our DFT code, r²SCAN single point with electric field gradients, 2 runs (7 atoms): 13 s (1,323 k-points) and 26 s (3,267 k-points) on 16 vCPUs (AMD EPYC).", "Our DFT code, r²SCAN single point (7 atoms, 672 k-points): 12 s on 16 vCPUs (AMD EPYC).", "Together these used 14 vCPU-minutes."]}}